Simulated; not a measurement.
{"property": "core-level binding energies and their shifts (XPS)", "surface": "Ru(0001), with a quarter layer of O in hcp hollows (2×2)", "species": "Ta(NMe2)5 (pentakis(dimethylamido)tantalum), adsorbed whole. 2 of its H are each bonded to 1 Ru of the surface.", "structure_from": "r²SCAN+rVV10 in our DFT code relaxed it, after a search with a learned potential. It's the lowest structure found in which the adsorbate stays whole, and its reactions, which may lead lower, weren't searched for. In that functional it lies at -2.07 eV from the clean slab and the free adsorbate.", "series": ["Core levels after adsorption of compounds of Ta on Ru(0001), with a quarter layer of O in hcp hollows (2×2), changing the ligands", "Core levels after adsorption of Ta(NMe2)5 on metals with adsorbed O, changing the metal, with its usual cover of O", "Core levels after adsorption of Ta(NMe2)5 on the metals, nitrides and oxides that meet in selective deposition, changing the surface", "Core levels after adsorption of Ta(NMe2)5 on Ru(0001), changing how the surface is ended"], "slab": "The slab was cut from the bulk crystal, with 4 atomic layers. The lowest 2 are held at the bulk's places. Here its cell has 64 Ru, 4 O, Ta, 10 C, 5 N and 30 H in all, on 1.01 nm², which makes 0.99 of the added species per nm².", "definition": "A binding energy is the energy that takes one electron out of that atom's core shell, with the other electrons relaxed and the nuclei held, as in the main line of an X-ray photoelectron spectrum (XPS). It counts from the Fermi level. For a shift from a gas, the clean face's work function is added. A shift is this line less the other, so that a positive one is a higher binding energy. Its initial-state part is the change in the depth of the shell's Kohn–Sham level without a hole, and its final-state part is the rest, which is negative where the hole is better screened. Satellites, multiplets and vibrations are left out.", "method": "Plane-wave PAW DFT in VASP 6.6.1, in r²SCAN, RPBE and PBEsol, all on that one structure, with a cutoff of 450 eV, real-space projectors, Gaussian smearing of 0.15 eV, a shifted 3×3 mesh, and the Coulomb kernel cut off across the vacuum. The PAW files are Ru, O, Ta_pv, C, N_GW and H. Each energy is the difference of two self-consistent total energies, with and without the hole (ΔSCF). The hole is spherical and has no spin, and the rest of the core is frozen. The runs have no spin. The electron goes to the Fermi level. Our own classical correction, for a charge and its mirror image with the calculated dipole, takes out the repulsion of the hole's periodic images. Charges are Bader's, from critic2, and count the hole's own. They're only a rough guide to a shift, since a hole makes its atom's basin swell, and the border between two atoms of one element moves easily. So a species' gain of Bader electrons overstates what the hole draws from the slab, most of all where its atom is bonded to the surface. A bond here is a distance within about 0.4 Å of the sum of two covalent radii.", "scale": "The calculation gives only differences, so each functional is made to match one measured line of each element, which no shift depends on: Ta 4f7/2 at 21.6 eV from the Fermi level in tantalum (as given by the X-Ray Data Booklet); N 1s at 405.52 eV in NH3 gas (as given by Jana and Herbert, 2023); C 1s at 290.84 eV in CH4 gas (as given by Wang and Chong, 2025); Ru 3d5/2 at 280 eV from the Fermi level in ruthenium (as given by the X-Ray Data Booklet).", "known_errors": "Our lab check was on faces of metals, clean and with atoms or small molecules. r²SCAN missed 19 measured shifts of the substrate's own top atoms by 0.07 eV on average, or 20% of their mean size (RPBE by 0.06 eV and PBEsol by 0.06 eV), and by 0.1 at most, and had the right sign in 15 of the 15 of 0.2 eV or more. It missed 34 binding energies by 0.20 eV on average, or 0.05% (RPBE by 0.26 eV and PBEsol by 0.27 eV), and by 0.7 at most. In a change of those from one species or surface to another it missed by 0.29 eV, or 23% of the changes' mean size. That met our own marks. It had no case like this one, with such a species on this sort of substrate, so these values' errors may be larger. A transition metal's own line in a compound is less sure: r²SCAN missed 6 measured shifts of Ti, Cr, Fe and Co between gases by 0.45 eV on average, or 18% (HSE06 by 0.30 eV). The scale of Ta is set in a metallic crystal, and carries over to other materials less well. On such scales r²SCAN's binding energies of gases were off from measurements by -0.1 to +0.1 eV for Sn, -1.2 to -0.3 eV for Ti, -1.1 to -0.3 eV for Cr, +0.3 to +0.4 eV for Fe and +0.2 to +0.9 eV for Co (at most 0.3%), and no other element was tested. A distance between such a line and another element's has that error too, and shifts between like compounds should be surer. On the molecules by which we chose the PAW files, r²SCAN's shifts differed on average from those of all-electron PySCF, whose whole core relaxes, by 0.19 eV for Ta (6%; 3 molecules; 0.07 eV in the final-state part alone), 0.04 eV for N (1%; 8 molecules; 0.02 eV in the final-state part alone), 0.05 eV for C (1%; 10 molecules; 0.03 eV in the final-state part alone) and 0.34 eV for Ru (5%; 3 molecules; 0.07 eV in the final-state part alone). In tests on Al, Cu or Ru, a line moved by 0.02 eV on average and 0.07 at most with the holes twice as far apart, at the same coverage (6 holes, in PBEsol); by 0.01 eV on average and 0.02 at most with a finer k-mesh (6 holes, in PBEsol); by 0.04 eV on average and 0.14 at most with a cutoff of 600 eV and exact projectors (6 holes, in r²SCAN). At the top of a tall species the holes' distance moved one by 0.11 eV. No thicker slab of a metal was tested. No shift of a surface species from a free molecule was checked against measurements, and such a one also has the error of the face's vacuum level. The lines are for this coverage, and include the field of the species in the other cells. In three PBEsol tests outside metals, a quarter of the coverage moved a line by 0.14 to 0.37 eV, or 14 to 27% of the species' change to the vacuum level. A line also depends on its structure: bonds 0.02 Å shorter moved one molecule's Hf 4f by 0.22 eV.", "substrate": {"about": "Its own lines are of a hole in a supercell of 96 atoms of the bulk crystal, at the slab's calculated lattice. The scales' crystals have lattices of their own, so even a pure metal's line can differ a little from the one that sets its scale.", "binding_energy_eV": {"Ru 3d5/2": {"r²SCAN": 279.99, "RPBE": 280.0, "PBEsol": 279.99}}, "clean_face's_work_function_eV": {"r²SCAN": 5.21, "RPBE": 5.02, "PBEsol": 5.3}, "work_function_with_the_species_in_r²SCAN_eV": 3.59}, "lines": [{"line": "Ta 4f7/2", "atom": "Ta1", "which_is": "Ta in Ta(NMe2)5, bonded to 5 N", "atoms_like_it_with_itself": 1, "bond_lengths_ang": {"N": [1.98, 2.04, 2.05, 2.06, 2.06]}, "height_over_the_clean_face's_outermost_heavy_atom_ang": 3.3, "binding_energy_eV": {"r²SCAN": 24.53, "RPBE": 24.25, "PBEsol": 24.03}, "shifts": [{"from": "free Ta(NMe2)5's Ta bonded to 5 N", "eV": {"r²SCAN": 0.37, "RPBE": 0.26, "PBEsol": 0.44}, "initial-state_part_in_r²SCAN_eV": 1.83, "final-state_part_in_r²SCAN_eV": -1.46}], "in_r²SCAN": {"bader_charge_without_and_with_the_hole_e": [2.57, 2.22], "species'_gain_of_bader_electrons_with_the_hole": 0.68, "correction_for_the_hole's_images_already_included_eV": -0.06}}, {"line": "N 1s", "atom": "N2", "which_is": "N in Ta(NMe2)5, bonded to 2 C and Ta", "atoms_like_it_with_itself": 5, "bond_lengths_ang": {"C": [1.41, 1.46], "Ta": [2.06]}, "height_over_the_clean_face's_outermost_heavy_atom_ang": 2.7, "doubt": "With a hole in every cell the work function is under 2 eV, so the species probably draws too many electrons. In one such test, putting the holes twice as far apart cut those by 30%, and the line by 0.11 eV.", "binding_energy_eV": {"r²SCAN": 397.83, "RPBE": 397.88, "PBEsol": 397.97}, "shifts": [{"from": "free Ta(NMe2)5's N bonded to 2 C and Ta (the mean of 5 such atoms, at 402.88 eV in r²SCAN, which lie from 402.74 to 403.32)", "eV": {"r²SCAN": 0.16, "RPBE": 0.07, "PBEsol": 0.22}, "initial-state_part_in_r²SCAN_eV": 1.8, "final-state_part_in_r²SCAN_eV": -1.64}], "in_r²SCAN": {"bader_charge_without_and_with_the_hole_e": [-1.29, -1.21], "species'_gain_of_bader_electrons_with_the_hole": 0.46, "range_of_the_like_atoms'_initial-state_shifts_from_this_one_eV": [-0.24, 0.31], "correction_for_the_hole's_images_already_included_eV": -0.11}}, {"line": "C 1s", "atom": "C3", "which_is": "C in Ta(NMe2)5, bonded to 3 H and N", "atoms_like_it_with_itself": 10, "bond_lengths_ang": {"H": [1.09, 1.1, 1.1], "N": [1.46]}, "height_over_the_clean_face's_outermost_heavy_atom_ang": 3.3, "doubt": "With a hole in every cell the work function is under 2 eV, so the species probably draws too many electrons. In one such test, putting the holes twice as far apart cut those by 30%, and the line by 0.11 eV.", "binding_energy_eV": {"r²SCAN": 285.61, "RPBE": 285.67, "PBEsol": 285.56}, "shifts": [{"from": "free Ta(NMe2)5's C bonded to 3 H and N", "eV": {"r²SCAN": 0.15, "RPBE": 0.1, "PBEsol": 0.22}, "initial-state_part_in_r²SCAN_eV": 1.48, "final-state_part_in_r²SCAN_eV": -1.33}], "in_r²SCAN": {"bader_charge_without_and_with_the_hole_e": [0.4, -0.74], "species'_gain_of_bader_electrons_with_the_hole": 0.43, "range_of_the_like_atoms'_initial-state_shifts_from_this_one_eV": [-0.32, 0.39], "correction_for_the_hole's_images_already_included_eV": -0.17}}, {"line": "Ru 3d5/2", "atom": "Ru4", "which_is": "surface Ru bonded to H and 9 Ru", "atoms_like_it_with_itself": 2, "bond_lengths_ang": {"H": [1.97], "Ru": "2.57 to 2.71"}, "height_over_the_clean_face's_outermost_heavy_atom_ang": -1.2, "binding_energy_eV": {"r²SCAN": 279.56, "RPBE": 279.58, "PBEsol": 279.6}, "shifts": [{"from": "the substrate's own line", "eV": {"r²SCAN": -0.44, "RPBE": -0.42, "PBEsol": -0.39}, "initial-state_part_in_r²SCAN_eV": -0.42, "final-state_part_in_r²SCAN_eV": -0.02}], "in_r²SCAN": {"bader_charge_without_and_with_the_hole_e": [0.01, -0.27], "correction_for_the_hole's_images_already_included_eV": 0.0}}], "agreement_of_the_functionals": {"shifts_whose_sign_they_agree_on": 3, "shifts_whose_sign_they_disagree_on": 0, "other_shifts_within_0.1_eV_of_zero_in_one_or_more": 1, "their_mean_span": "0.12 eV, or 44% of the shifts' mean size"}, "clean_face's_top_atoms'_binding_energies_in_r²SCAN_eV": ["Ru bonded to O and 9 Ru, 1.1 Å deep: 280.10", "Ru bonded to 9 Ru, 1.2 Å deep: 279.49", "Ru bonded to 12 Ru, 3.2 Å deep: 280.20"], "structure": {"about": "In Å, with z along the outward normal. The atoms with lines are numbered, and the rest of the species and the slab's nearest atoms follow.", "cell_ang": [[10.788, 0.0, 0.0], [-5.394, 9.343, 0.0], [0.0, 0.0, 25.0]], "atoms": ["Ta1 0.00 0.00 0.00", "N2 -1.35 1.43 -0.60", "C3 -2.67 1.60 0.00", "Ru4 -1.75 2.20 -4.51", "C -1.14 2.39 -1.61", "H -3.47 1.52 -0.76", "H -2.85 0.84 0.76", "H -2.75 2.59 0.47", "H -0.10 2.43 -1.93", "H -1.50 3.39 -1.37", "H -1.78 2.11 -2.55", "C -1.42 -2.61 0.55", "N -1.54 -1.33 -0.14", "C -2.75 -1.34 -0.94", "H -2.28 -2.78 1.21", "H -0.51 -2.65 1.15", "H -1.40 -3.45 -0.17", "H -2.82 -0.45 -1.56", "H -3.65 -1.40 -0.31", "H -2.77 -2.21 -1.61", "C 2.71 1.35 -1.08", "N 1.52 1.35 -0.26", "C 1.39 2.65 0.39", "H 2.82 0.42 -1.63", "H 3.61 1.51 -0.46", "H 2.69 2.18 -1.82", "H 2.27 2.86 1.01", "H 0.50 2.68 1.02", "H 1.31 3.46 -0.35", "C -1.02 -0.31 2.87", "N 0.09 0.00 1.98", "C 1.28 0.31 2.75", "H -1.91 -0.57 2.30", "H -1.25 0.54 3.51", "H -0.76 -1.16 3.52", "H 1.58 -0.56 3.36", "H 2.11 0.58 2.10", "H 1.09 1.14 3.44", "C 2.60 -1.69 -0.27", "N 1.23 -1.48 -0.71", "C 0.85 -2.48 -1.65", "H 2.90 -0.91 0.43", "H 2.70 -2.66 0.21", "H 3.31 -1.67 -1.12", "H 1.42 -2.31 -2.64", "H 1.19 -3.49 -1.36", "H -0.22 -2.49 -1.85", "Ru 0.95 -2.46 -4.52", "O 0.92 0.63 -3.31", "Ru -1.75 0.61 -6.53", "Ru -3.13 3.00 -6.53", "Ru -0.38 2.99 -6.54", "O -7.14 5.31 -3.29", "O 0.94 9.98 -3.29", "Ru -3.18 4.49 -4.44", "Ru -0.49 -0.19 -4.46", "Ru 0.95 2.29 -4.46", "Ru -3.03 -0.19 -4.44", "Ru -4.46 2.29 -4.43", "Ru -0.32 4.50 -4.44", "O -1.75 5.31 -3.30", "Ru -1.74 6.96 -4.44", "Ru 3.64 2.20 -4.53", "Ru -3.02 9.17 -4.45", "Ru -1.76 -2.39 -4.45", "Ru 0.94 6.87 -4.54", "Ru -5.72 4.48 -4.43", "Ru 2.21 4.49 -4.43", "Ru -0.48 9.16 -4.43"]}, "run_times": ["the ground state of a slab in VASP, in PBEsol and then RPBE and then r²SCAN (114 atoms): 2,162 s on 16 vCPUs (AMD EPYC).", "a core hole of a slab in VASP, in PBEsol and then RPBE and then r²SCAN, 4 runs (114 atoms): 2,328 to 3,581 s each on 16 vCPUs (AMD EPYC, Intel Xeon)."]}